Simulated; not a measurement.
{"formula": "Pd3Cu6Au", "space_group": "P2_1/m", "property": "orbital make-up of the electronic states", "method": {"name": "r²SCAN, with Löwdin's projections of the states", "program": "our DFT code", "known_error": "In our tests on 61 crystals, our DFT code and VASP agreed within 0.05 eV on a centre and 1 point on a share nine times in ten, but another choice of orbitals often changes a share by 10 to 60% of itself, and typically moves a centre by 0.1 eV, or by 0.3 for an early metal's d and 0.7 for a metal's p."}, "notes": ["Our DFT code projects the states on free atoms' orbitals, made orthogonal by Löwdin's method, and our own script averages over energy, so counts and shares are approximate.", "A shell's centre is the mean energy of the middle 80% of its filled states, over all its element's atoms, and its marks are the means around their 10% and 90% points. Its count includes its share of the bonds, so a formally empty shell has one too.", "Energies are from the Fermi level, and states are counted down to −12 eV. A shell may have gaps between its marks, so its centre is a mean and needn't be a level. Weight in a distant band can pull a mark far out, and the centre too.", "Densities of states are of both spins, and are converged to about 5%, except beside narrow peaks and in dips. Those at the Fermi level are averaged over about 0.1 eV, so beside a steep edge they take in its tail.", "These states are calculated without spin–orbit coupling, which would split Au 5d."], "caution": "Some of these results are doubtful; see the notes after them.", "values": {"filled_shells": {"Pd 4d": {"electrons_per_atom": 9.5, "centre_eV": -2.71, "lower_mark_eV": -4.7, "upper_mark_eV": -0.8}, "Cu 3d": {"electrons_per_atom": 9.8, "centre_eV": -2.38, "lower_mark_eV": -4.1, "upper_mark_eV": -1.1}, "Au 5d": {"electrons_per_atom": 9.7, "centre_eV": -4.91, "lower_mark_eV": -6.3, "upper_mark_eV": -2.1}}, "states_at_the_fermi_level_per_eV_per_atom": 0.3, "mean_states_per_eV_per_atom_in_ranges_from_the_fermi_level": {"−1.5 to 0 eV": 1.43, "−0.3 to 0 eV": 0.4, "0 to 0.3 eV": 0.27, "0 to 1.5 eV": 0.25}, "shares_at_the_fermi_level_percent": {"Pd 4d": 30, "Cu 3d": 24, "Au 5d": 2, "the rest": 44}, "states_at_the_fermi_level_per_eV_per_atom_of_its_element": {"Pd 4d": 0.3, "Cu 3d": 0.12, "Au 5d": 0.053}}, "structure": {"cell": {"a": 7.943, "b": 3.905, "c": 8.532, "beta": 95.32}, "sites": [["Pd", "2e", 0.0524, 0.25, 0.399], ["Pd", "2e", 0.2511, 0.25, 0.9906], ["Pd", "2e", 0.8478, 0.25, 0.8043], ["Cu", "2e", 0.1452, 0.25, 0.7006], ["Cu", "2e", 0.3516, 0.25, 0.2907], ["Cu", "2e", 0.5497, 0.25, 0.9079], ["Cu", "2e", 0.6539, 0.25, 0.1988], ["Cu", "2e", 0.7544, 0.25, 0.4987], ["Cu", "2e", 0.9494, 0.25, 0.1023], ["Au", "2e", 0.4459, 0.25, 0.6082]], "relaxed_in": "r²SCAN", "starting_structure": "a calculated one from the Alexandria database"}, "ground_state": {"method": "r²SCAN", "program": "our DFT code", "energy_above_hull_meV_per_atom": 23, "magnetic_order": "none"}, "notes_on_the_results": {"notes": ["Within 1.5 eV of the Fermi level the density of states, per eV and atom and averaged over about 0.1 eV, is highest (2.61) at −1.45 eV. Within 1.5 eV of the Fermi level it is lowest (0.23) at +0.60 eV.", "The rest of the states lies in shells that aren't named, such as most elements' outer s, or in no orbital, as between the atoms. At the Fermi level it is so large that the named shells are a poor description. Most metals' empty p shells aren't projected on, so their neighbours' counts and shares take in part of that weight."]}, "run_times": {"this_property": ["Our DFT code, r²SCAN single point with density of states (20 atoms, 225 k-points, 1,224-point k-mesh for the density of states): 2.5 min on 16 vCPUs (Intel Xeon)."]}}